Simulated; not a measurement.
{"formula": "Rb2TiF6", "space_group": "P6_3mc", "property": "lattice thermal conductivity", "of": {"temperature_K": 300}, "method": {"name": "the phonons' Boltzmann equation with three-phonon, four-phonon and isotope scattering, and wave-like tunnelling between branches, on forces from r²SCAN", "program": "The DFT code, phono3py 4.13 and FourPhonon 1.3, with our own scripts for the force constants", "known_error": "In our tests near 300 K, some in PBEsol, crystals that were too anharmonic for this method or had imaginary modes came out at 0.3 to 4 times the measured value."}, "notes": ["The crystal is taken as perfectly ordered, and any mixing of its elements on one kind of site, as in a solid solution, would usually lower the conductivity, and greatly if their masses differ widely.", "An element's sites are numbered in the order in which the structure lists them.", "Wavevectors q are in the reciprocal axes of the conventional cell.", "The remaining notes are on the crystal's structure and ground state.", "The gap of a halide in r²SCAN is typically 25 to 35% too narrow, by our tests."], "caution": "Some of these results are doubtful; see the notes after them.", "structure": {"cell": {"a": 5.999, "c": 9.617}, "sites": [["Rb", "2a", 0, 0, 0], ["Rb", "2b", "1/3", "2/3", 0.2256], ["Ti", "2b", "1/3", "2/3", 0.8399], ["F", "6c", 0.1818, 0.8182, 0.7347], ["F", "6c", 0.4787, 0.5213, 0.9556]], "relaxed_in": "r²SCAN", "starting_structure": "a calculated one from the Materials Cloud three-dimensional crystals database, as copied in the data set Massive Atomic Diversity"}, "values": {"conductivity_W_per_m_K": null}, "ground_state": {"method": "r²SCAN", "program": "dft", "energy_above_hull_meV_per_atom": 8, "magnetic_order": "none"}, "notes_on_the_results": {"notes": ["The conductivity isn't settled, since at 300 K the calculated widths of its phonons are on average 12.0% of their frequencies, and we trust this perturbation theory only up to 8%. Without four-phonon scattering, whose calculated rates are unsure once they are so high, the mean width would be 3.9%. The fitted force constants give no imaginary phonon.", "The solution itself came to 0.67 W/(m K), as a mean over directions. That and the figures below may be far off, and count as no values. In our tests, crystals that were too anharmonic mostly came out at 0.4 to 0.9 times their measured conductivities, but CuI at 4 times. The force constants were fitted to the forces in 78 randomly displaced supercells, with Born charges found by perturbation theory with r²SCAN.", "By direction, the solution came to 0.69 W/(m K) in the plane of a and b, and 0.65 along c.", "The heat capacity is 2.15 MJ/(m³ K). In displacements as large as classical thermal motion's, the cubic forces are 22% of the harmonic ones. The strongest bonds set that figure, which says little of a loosely held atom. Over all the modes, most of which carry little heat, the phonons' widths are on average 12.0% of their frequencies, and would be 3.9% without four-phonon scattering. Four-phonon collisions make 26% of the scattering of those that carry the heat.", "Half of the heat is carried by phonons below 40 cm⁻¹, and nine tenths below 118, in a spectrum that reaches 655 and whose widest gap runs from 310 to 465. Half is carried by free paths of over 4.4 nm, in modes that hold 1.2% of the heat capacity. Half is carried by phonons that are faster than 1.7 km/s, and half by those that live longer than 2.6 ps. These medians follow whichever modes still carry the heat, so more scattering can raise them.", "By frequency, in steps of 100 cm⁻¹ from zero, the shares of the heat are 88, 4, 2, 0, 1 and 2%, with 3% above 600. By branch, counted from the lowest at each wavevector, the first 6 carry 18, 21, 28, 7, 8 and 2%, and the other 48 together 16%.", "These are the 8 modes with the largest shares of the heat on this mesh of 405 wavevectors, each with its number of equivalent wavevectors, its frequency, speed and lifetime, and their joint share: branch 3 at q = (1/9, 0, 0), ×6, 24 cm⁻¹, 3.3 km/s, 8.5 ps, 7.6%; branch 3 at q = (1/9, 0, 1/5), ×12, 32 cm⁻¹, 3.1 km/s, 4.4 ps, 6.3%; branch 1 at q = (1/9, 0, 1/5), ×12, 17 cm⁻¹, 1.7 km/s, 7.4 ps, 3.1%; branch 2 at q = (1/9, 0, 1/5), ×12, 18 cm⁻¹, 1.8 km/s, 6.6 ps, 3.0%; branch 2 at q = (1/9, 0, 0), ×6, 13 cm⁻¹, 1.8 km/s, 10 ps, 2.8%; branch 3 at q = (1/9, 1/9, 1/5), ×12, 46 cm⁻¹, 2.9 km/s, 2.8 ps, 2.8%; branch 1 at q = (1/9, 0, 0), ×6, 13 cm⁻¹, 1.8 km/s, 8.5 ps, 2.3%; branch 3 at q = (0, 0, 1/5), ×2, 22 cm⁻¹, 3.1 km/s, 7.6 ps, 2.2%. The modes nearest Γ also stand for the longer waves that the mesh misses, so their shares, and those of the lowest frequencies, depend on the mesh. The four-phonon rates are sampled at random, so the lifetime and share of a mode that is scattered mostly that way can be far off.", "It would be 38% higher without four-phonon scattering, the same with one isotope of each element, and the same by relaxation times. Tunnelling between modes gives 35% of it, or 0.24 W/(m K), which is left out of the shares of the heat above. Our own correction for the longest sound waves, which phono3py's mesh samples poorly, gives 8% of the conductivity. In grains of 100 nm, whose walls scatter every phonon, it is 0.64 W/(m K), or 96% as much. That includes 0.24 W/(m K) of tunnelling, which was calculated again with the walls' scattering added to the modes' widths. Of the heat in those grains, tunnelling aside, half is carried below 41 cm⁻¹ and nine tenths below 124, and the lowest three branches carry 65%. With tunnelling, the conductivity within such a grain is 0.65 W/(m K) along a, 0.65 along b and 0.61 along c. Tunnelling isn't calculated again for the mean values without four-phonon scattering and with one isotope of each element, but is held at 0.24 W/(m K).", "By the fitted force constants, the lowest optical mode at Γ is 49 cm⁻¹, moving the atoms mostly perpendicular to c, with 45% of its kinetic energy on Rb (34% on Rb2 and 11% on Rb1), 39% on F (23% on F1 and 15% on F2) and 16% on Ti; and the lowest mode of the waves that double the cell, at A, is 30 cm⁻¹, moving the atoms mostly perpendicular to c, with 51% of its kinetic energy on Rb (27% on Rb2 and 24% on Rb1), 35% on F (18% on F1 and 17% on F2) and 14% on Ti. Under 40 cm⁻¹ the fit can be off by tens of cm⁻¹, and can hide a weak instability. A mode can be low because its atoms are heavy, so these shares needn't show which atom is held most loosely.", "At 300 K its phonons are strongly damped. Heat then also shifts their frequencies, which is left out, and can change the value by a third or more.", "A separate calculation of its harmonic spectrum, by frozen waves, found no imaginary mode at its own wavevectors.", "The remaining notes are on the crystal's structure and ground state.", "The crystal lies 8 meV per atom above another structure of this formula, one built by analogy with a form of Rb₂HfF₆, in space group P-3m1."]}, "run_times": {"this_property": ["Drawing of randomly displaced supercells: 2 s on 4 vCPUs (Intel Xeon).", "r²SCAN single point, 76 runs: from 6 s (90 atoms, 2 k-points) to 55 s (90 atoms, 6 k-points) on 16 vCPUs, summing to 14 min.", "r²SCAN single point, 6 runs (54 atoms, 4 k-points): 15 to 19 s each on 4 vCPUs (AMD EPYC), summing to 1.7 min.", "r²SCAN DFPT permittivity and Born charges with their ground state (18 atoms, 48 k-points, further k-points of its own for the field's response): 11 s on 16 vCPUs (AMD EPYC).", "phono3py and FourPhonon, phonon Boltzmann transport with three-phonon scattering and randomly sampled four-phonon processes, after a fit of force constants to given forces (18 atoms, 405 three-phonon q-points): 3.0 min on 16 vCPUs (Intel Xeon).", "Together these used 4.8 vCPU-hours."]}}